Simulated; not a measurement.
{"formula": "SrMn3O(PO4)3", "space_group": "P2_1/m", "property": "electric field gradients and quadrupole couplings", "method": {"name": "r²SCAN+U (U = 1.7 eV on Mn)", "program": "dft", "known_error": "In our tests on 74 crystals, none a known magnet or with a U, 83 quadrupole couplings lay typically 10% from the measured ones, but small ones can be far off, and in four salts with nearly degenerate d orbitals Fe's Mössbauer splittings were mostly 1.6 to 3 times too large."}, "notes": ["The gradients are for atoms at rest. Vzz is the tensor's principal value of largest size. A coupling is the size of eQVzz/h, for the isotope's tabulated quadrupole moment Q (Stone, IAEA, INDC(NDS)-0833, 2021). A site's number counts its element's sites in the structure's order.", "The gradients are those of the magnetic state, whose order, uneven filling of the orbitals or slight distortion can give a site a gradient or an asymmetry that the structure's symmetry forbids. Where it makes a site's atoms differ, the largest is given. An NQR line leaves out the hyperfine field of that order, which would split it.", "The remaining notes are on the crystal's structure and ground state.", "In our tests on oxides, the gap in r²SCAN with a U missed measured ones by 0.5 eV on average, and was about as often too wide as too narrow.", "r²SCAN+U can choose the wrong magnetic order, or give one to a crystal that really has none."], "caution": "Some of these results are doubtful; see the notes after them.", "values": {"sites": {"Sr": {"Vzz_1e21_V_per_m2": -5.59, "asymmetry": 0.44, "isotope": "87Sr", "quadrupole_coupling_size_MHz": 41.2, "highest_NQR_line_MHz": 6.76}, "Mn1": {"Vzz_1e21_V_per_m2": -1.93, "asymmetry": 0.93, "Vzz_axis": "at 33° to its shortest bond (to O)", "isotope": "55Mn", "quadrupole_coupling_size_MHz": 15.4, "highest_NQR_line_MHz": 4.12}, "Mn2": {"Vzz_1e21_V_per_m2": 3.04, "asymmetry": 0.76, "Vzz_axis": "along b (towards a neighbouring O)", "isotope": "55Mn", "quadrupole_coupling_size_MHz": 24.2, "highest_NQR_line_MHz": 6.67}, "Mn3": {"Vzz_1e21_V_per_m2": -3.49, "asymmetry": 0.58, "Vzz_axis": "along a (towards a neighbouring O)", "isotope": "55Mn", "quadrupole_coupling_size_MHz": 27.8, "highest_NQR_line_MHz": 7.89}, "P1": {"Vzz_1e21_V_per_m2": -2.24, "asymmetry": 0.41}, "P2": {"Vzz_1e21_V_per_m2": -3.05, "asymmetry": 0.5}, "P3": {"Vzz_1e21_V_per_m2": -1.69, "asymmetry": 0.36}, "O1": {"Vzz_1e21_V_per_m2": 8.63, "asymmetry": 0.33, "isotope": "17O", "quadrupole_coupling_size_MHz": 5.34, "highest_NQR_line_MHz": 1.57}, "O2": {"Vzz_1e21_V_per_m2": -9.98, "asymmetry": 0.14, "isotope": "17O", "quadrupole_coupling_size_MHz": 6.18, "highest_NQR_line_MHz": 1.85}, "O3": {"Vzz_1e21_V_per_m2": 8.87, "asymmetry": 0.9, "isotope": "17O", "quadrupole_coupling_size_MHz": 5.49, "highest_NQR_line_MHz": 1.48}, "O4": {"Vzz_1e21_V_per_m2": 7.28, "asymmetry": 0.54, "isotope": "17O", "quadrupole_coupling_size_MHz": 4.51, "highest_NQR_line_MHz": 1.29}, "O5": {"Vzz_1e21_V_per_m2": 9.6, "asymmetry": 0.33, "isotope": "17O", "quadrupole_coupling_size_MHz": 5.94, "highest_NQR_line_MHz": 1.75}, "O6": {"Vzz_1e21_V_per_m2": 11.4, "asymmetry": 0.12, "isotope": "17O", "quadrupole_coupling_size_MHz": 7.04, "highest_NQR_line_MHz": 2.11}, "O7": {"Vzz_1e21_V_per_m2": 8.01, "asymmetry": 0.19, "isotope": "17O", "quadrupole_coupling_size_MHz": 4.96, "highest_NQR_line_MHz": 1.48}, "O8": {"Vzz_1e21_V_per_m2": 9.53, "asymmetry": 0.55, "isotope": "17O", "quadrupole_coupling_size_MHz": 5.9, "highest_NQR_line_MHz": 1.68}, "O9": {"Vzz_1e21_V_per_m2": 10.1, "asymmetry": 0.46, "isotope": "17O", "quadrupole_coupling_size_MHz": 6.26, "highest_NQR_line_MHz": 1.81}, "O10": {"Vzz_1e21_V_per_m2": 9.86, "asymmetry": 0.72, "isotope": "17O", "quadrupole_coupling_size_MHz": 6.1, "highest_NQR_line_MHz": 1.69}}}, "structure": {"cell": {"a": 7.44, "b": 6.25, "c": 10.416, "beta": 97.62}, "sites": [["Sr", "2e", 0.3401, 0.25, 0.8025], ["Mn", "2a", 0, 0, 0], ["Mn", "2e", 0.3182, 0.25, 0.2171], ["Mn", "2e", 0.7718, 0.25, 0.4293], ["P", "2e", 0.223, 0.25, 0.485], ["P", "2e", 0.6772, 0.25, 0.1068], ["P", "2e", 0.7745, 0.25, 0.7499], ["O", "2e", 0.0453, 0.25, 0.396], ["O", "2e", 0.1074, 0.25, 0.0884], ["O", "2e", 0.3826, 0.25, 0.404], ["O", "2e", 0.4841, 0.25, 0.0409], ["O", "2e", 0.6551, 0.25, 0.253], ["O", "2e", 0.8188, 0.25, 0.6118], ["O", "2e", 0.9507, 0.25, 0.844], ["O", "4f", 0.218, 0.5491, 0.9233], ["O", "4f", 0.2465, 0.058, 0.5815], ["O", "4f", 0.345, 0.5571, 0.2212]], "relaxed_in": "r²SCAN+U (U = 1.7 eV on Mn)", "starting_structure": "a guess, made by putting other elements into a known structure and scaling its cell"}, "ground_state": {"method": "r²SCAN+U", "program": "dft", "energy_above_hull_meV_per_atom": 5, "magnetic_order": "antiferromagnetic"}, "notes_on_the_results": {"notes": ["By Löwdin's projections, Mn1's d orbitals hold 4.98 electrons, and dxy + dx²−y² − (dxz + dyz)/2 − dz² is −0.04, with z along the axis of Vzz; Mn2's d orbitals hold 4.96 electrons, and dxy + dx²−y² − (dxz + dyz)/2 − dz² is +0.31, with z along the axis of Vzz; Mn3's d orbitals hold 4.93 electrons, and dxy + dx²−y² − (dxz + dyz)/2 − dz² is −0.44, with z along the axis of Vzz. These counts move charge from anions to cations, so they compare only between sites with like neighbours, and to about 0.03 electron. A positive imbalance makes Vzz more positive, but uneven p orbitals, which aren't counted, often outweigh it.", "Where the asymmetry is near 1, Vzz's sign and axis say little.", "The remaining notes are on the crystal's structure and ground state.", "The electrons with a U may settle in several states, and this is the lowest that a search found in this cell."]}, "run_times": {"this_property": ["r²SCAN+U single point with electric field gradients (80 atoms, 40 k-points, spin-polarised): 1.8 min on 16 vCPUs (AMD EPYC).", "r²SCAN+U single point (80 atoms, 40 k-points, spin-polarised): 2.2 min on 16 vCPUs (AMD EPYC).", "Together these used 65 vCPU-minutes."]}}